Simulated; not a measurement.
{"formula": "MnGa2MoO6", "space_group": "C2/c", "property": "relaxed structure and formation energy", "method": {"name": "r²SCAN+U (U = 1.7 eV on Mn and 2.7 eV on Mo)", "program": "our DFT code", "known_error": "On oxides and halides with a U in our tests, it missed measured formation enthalpies by 0.03 eV per atom and volumes by 1% on average. Its competing phases and elements may have used one too. Put on one zero, their energies agreed within 0.13 meV per atom in nine of ten, but about one magnetic run in fifty ended in another state."}, "notes": ["A learned potential took the relaxation's first steps, and DFT finished it. No distortion of lower symmetry was looked for, except any that an order of spins or orbitals brings, so the crystal may be unstable against one.", "The hull is built from a list of measured and predicted phases of these elements, in the same method. Most of those were relaxed by a learned potential and then loosely by DFT, which in a few left the potential's cell as it was.", "The energies of the metals with a U, and of O₂, F₂ and Cl₂, each have a shift that is fitted to measured formation enthalpies.", "A label such as O1 counts that element's sites, in the structure's order.", "The formation energy is relative to Mn's fitted energy, α-Ga, Mo's fitted energy and O₂'s fitted energy.", "Our list of phases has no other structure of this formula, so none was compared.", "In r²SCAN+U, our DFT code puts Mo₂O₃, of which our lists have no measured sample, 0.2 eV per Mo below a mixture of Mo and MoO₂, with the metal at its fitted energy. VASP, whose U acts on other orbitals, puts it 0.1 eV above. So the energy of a reaction in which trivalent Mo changes its valence is unsure by a few tenths of an eV per Mo, which can bear on the energy above the hull. The U also works against Mo–Mo bonds, and removes the pairs of MoO₂'s measured structure.", "The gap in r²SCAN+U may be too narrow, but a U on Mo or W can also open a gap in a crystal that is really a metal.", "r²SCAN+U can choose the wrong magnetic order, or give one to a crystal that really has none."], "caution": "Some of these results are doubtful; see the notes after them.", "values": {"formation_energy_eV_per_atom": -2.075, "energy_above_hull_meV_per_atom": 56, "band_gap_eV": 1.44, "gap_is_direct": false, "least_direct_gap_eV": 1.47, "density_g_per_cm3": 5.47, "volume_Å3_per_atom": 11.73, "magnetic_order": "antiferromagnetic", "kind_of_order_is_decided_in_this_method": true, "net_moment_μB_per_formula_unit": 0.0, "dimensions_of_bonding": 3, "is_polar": false, "nearest_neighbours_Å": {"Ga–O": 1.82, "Mo–O": 1.97, "Mn–O": 2.15}, "neighbours": {"Mn": "6 O (2 at 2.15, 2 at 2.18 and 2 at 2.22 Å) [MnO₆ octahedron, angles 77 to 100°]", "Ga": "4 O (1 at 1.82, 1 at 1.84 and 2 at 1.87 Å) [GaO₄ tetrahedron, angles 105 to 116°]", "Mo": "6 O (2 at 1.97, 2 at 2.08 and 2 at 2.10 Å) [MoO₆ octahedron, angles 83 to 97°]", "O1": "1 Ga at 1.82 Å, 1 Mo at 1.97 Å and 1 Mn at 2.15 Å", "O2": "1 Ga at 1.84 Å, 1 Mo at 2.08 Å and 2 Mn at 2.18 and 2.22 Å", "O3": "2 Ga at 1.87 Å (115° apart) and 1 Mo at 2.10 Å"}, "shortest_distances_of_other_pairs_Å": {"Mn–Mn": 3.09, "Mn–Mo": 3.16, "Ga–Ga": 3.16, "Ga–Mo": 3.43, "Mn–Ga": 3.48}, "lowest_mixture_of_other_formulas": [{"formula": "MnGa2O4", "space_group": "Fd-3m", "share_of_atoms": 0.7, "formation_energy_eV_per_atom": -2.165, "structure_is_by_analogy": true}, {"formula": "MoO2", "space_group": "P4_2/mnm", "share_of_atoms": 0.3, "formation_energy_eV_per_atom": -2.052, "structure_is_from": "the Materials Project"}], "energy_above_that_mixture_meV_per_atom": 56}, "structure": {"cell": {"a": 9.718, "b": 9.221, "c": 5.307, "beta": 99.38}, "sites": [["Mn", "4e", 0, 0.086, 0.25], ["Ga", "8f", 0.1902, 0.407, 0.3017], ["Mo", "4e", 0, 0.7288, 0.25], ["O", "8f", 0.1081, 0.2613, 0.0984], ["O", "8f", 0.118, 0.1021, 0.6354], ["O", "8f", 0.1359, 0.4219, 0.623]], "relaxed_in": "r²SCAN+U (U = 1.7 eV on Mn and 2.7 eV on Mo)", "before_relaxation": {"source": "a calculated one from the Alexandria database", "space_group": "C2/c", "cell": {"a": 9.825, "b": 9.357, "c": 5.396, "beta": 99.52}, "sites": [["Mn", "4e", 0, 0.0869, 0.25], ["Ga", "8f", 0.191, 0.4068, 0.3013], ["Mo", "4e", 0, 0.7272, 0.25], ["O", "8f", 0.1084, 0.2612, 0.0994], ["O", "8f", 0.1169, 0.1019, 0.6348], ["O", "8f", 0.1366, 0.4227, 0.6219]]}}, "notes_on_the_results": {"notes": ["Through its 6 O, Mn shares edges with 2 Mn and 3 Mo, and corners with 6 Ga. Through its 4 O, Ga shares corners with 3 Mn, 2 Ga (Ga–O–Ga 115°) and 4 Mo. Through its 6 O, Mo shares edges with 3 Mn, and corners with 8 Ga.", "In rougher runs, whose k-points may differ, another magnetic order lies only 1.7 meV per Mn or Mo atom above the one that is given, and has a gap in r²SCAN+U that is about 0.4 eV narrower.", "Occupations of the d shells' natural orbitals, out of 1 for each spin, with U = 1.7 eV on Mn and 2.7 eV on Mo: Mn, majority 1.00 × 2, 0.99 × 3 and minority 0.09 × 2, 0.03 × 2, 0.02; Mo, majority 0.98 × 2, 0.36, 0.32, 0.28 and minority 0.33, 0.30, 0.21, 0.15, 0.12.", "The electrons with a U may settle in several states, and this is the lowest that a search found in this cell.", "The band gap is indirect, from a point near k = (1.07, 0, −0.31) to Γ. The least direct gap lies at a point near k = (0.59, 0, 0.01). Here k is in the reciprocal axes of the conventional cell."]}, "run_times": {"relaxation_and_ground_state": ["The learned potential PET-OMat, first guess at the structure, which DFT may not use (20 atoms): 17 s on 4 vCPUs (AMD EPYC).", "Our DFT code, r²SCAN+U single point, 4 runs (20 atoms, spin-polarised): from 16 s (24 k-points, light settings) to 25 s (48 k-points) on 4 vCPUs (AMD EPYC), summing to 85 s.", "Our DFT code, r²SCAN+U single point, 26 runs (spin-polarised): from 11 s (20 atoms, 90 k-points, light settings) to 38 s (20 atoms, 180 k-points) on 16 vCPUs (AMD EPYC), summing to 9.2 min.", "Our DFT code, r²SCAN+U search for the lowest filling of the orbitals, 2 runs (20 atoms, 12 k-points, spin-polarised, light settings): 17 s to 4.0 min each on 4 vCPUs (AMD EPYC).", "Our DFT code, r²SCAN+U relaxation, 2 runs (20 atoms, spin-polarised): 22 s (48 k-points, 5 steps) and 27 s (90 k-points, 7 steps) on 16 vCPUs (AMD EPYC).", "Our DFT code, r²SCAN+U single point with band energies, 2 runs (20 atoms, 180 k-points, spin-polarised): 40 s (bands at 40 k-points) and 61 s (bands at 97 k-points) on 16 vCPUs (AMD EPYC).", "Together these used 3.5 vCPU-hours."]}}